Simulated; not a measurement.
{"formula": "CaInAlF6", "space_group": "P312", "property": "spin–orbit splittings at the band edges", "method": {"name": "r²SCAN with spin–orbit coupling", "program": "dft", "known_error": "In our tests on 11 semiconductors with no atom heavier than tellurium, r²SCAN's split-off energies were typically 5% under the measured ones (in Carrier and Wei, arXiv:cond-mat/0403409), while its gaps are usually too narrow, and its spin splittings have had only one test against measurement (Sakano et al., arXiv:1205.3005)."}, "notes": ["The bands, and so the gap, were made self-consistent with spin–orbit coupling, with no atom moved.", "Coordinates of k are in the reciprocal axes of the conventional cell.", "The remaining notes are on the crystal's structure and ground state.", "The gap of a halide in r²SCAN is typically 25 to 35% too narrow, by our tests."], "values": {"r²SCAN_gap_without_the_coupling_eV": 4.39, "r²SCAN_gap_with_the_coupling_eV": 4.36, "valence_top_at": "near k = (0.33, 0.33, 0.17)", "conduction_bottom_at": "M", "valence_spin_splitting_meV": 2, "conduction_spin_splitting_meV": 0, "conduction_spin_splitting_coefficient_α_eV_Å": 0.08}, "structure": {"cell": {"a": 5.573, "c": 5.645}, "sites": [["Ca", "1a", 0, 0, 0], ["In", "1d", "1/3", "2/3", 0.5], ["Al", "1e", "2/3", "1/3", 0], ["F", "6l", 0.3904, 0.0725, 0.8172]], "relaxed_in": "r²SCAN", "starting_structure": "a calculated one from the Alexandria database"}, "ground_state": {"method": "r²SCAN", "program": "dft", "energy_above_hull_meV_per_atom": 85, "magnetic_order": "none"}, "notes_on_the_results": {"notes": ["Without the coupling, neither edge is a threefold level that lies clear of the other bands, so no split-off energy is given.", "Spins at the valence edge: the band's two branches lie 1.6 meV apart. The edge is a valley away from the k-points at which time reversal makes them meet, so it has no linear coefficient.", "Spins at the conduction edge: the band's two branches lie within 1 meV of each other. Near M they part by 2αk, with a linear coefficient α of 0.08 eV Å along [0 3 −1] and next to nothing across it. The spins keep mostly to one axis, roughly along [0 0 1]. Their component along it makes up 100% of their squared length, with each direction of k weighted by its splitting squared. Rashba's pattern makes up 44% of the spins' squared length, with the same weights."]}, "run_times": {"this_property": ["r²SCAN+SOC single point with band energies (9 atoms, 4×4×4 k-mesh, with a search for the band edges over many further k-points): 13 s on 16 vCPUs (AMD EPYC)."]}}